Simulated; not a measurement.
{"formula": "C9H6EuN3O7", "space_group": "P-1", "property": "refractive index and optical absorption", "method": {"name": "r²SCAN+rVV10 by independent particles, moved to HSE06's gap, without excitons, local fields, phonons or spin–orbit coupling", "program": "dft", "known_error": "We have no test on magnets, and in our tests on 54 other crystals with direct gaps over 1.2 eV, it missed the refractive index measured below the gap by 3% on average."}, "notes": ["Spin–orbit coupling, which is left out, splits a partly filled f shell, and may change the gap and this spectrum markedly.", "The onsets share the error of HSE06's gap. We have no test on trivalent europium, whose empty 4f level may set the gap, and in our tests on three chalcogenides of divalent europium, whose gaps start from 4f levels, HSE06 was 1 to 1.5 eV narrower than the measured gap.", "Coordinates of k are in the reciprocal axes of the conventional cell.", "The remaining notes are on the crystal's structure and ground state.", "r²SCAN puts Eu's filled 4f levels too high, which narrows the gap of a compound of divalent Eu or closes it, and its volume can be 5% too small. It also binds trivalent Eu too weakly, by about 0.6 eV for each Eu atom beyond its usual error, in our test against measurement.", "Beside the open 4f shell of trivalent Ce, Eu or Yb, the gap in r²SCAN+rVV10 usually opens at the 4f levels, and was 4 to 8 times too narrow in our tests on five oxides.", "r²SCAN+rVV10 can choose the wrong magnetic order, or give one to a crystal that really has none."], "caution": "Some of these results are doubtful; see the notes after them.", "values": {"refractive_index_at_long_wavelengths": 1.85, "electronic_permittivity": 3.47, "refractive_index_at_589_nm": 2.13, "refractive_index_at_589_nm_by_polarisation": {"at 15° from a": 1.85, "at 33° from c": 2.35, "at 32° from b": 1.99}, "birefringence_at_long_wavelengths": 0.484, "birefringence_at_589_nm": 0.499, "abbe_number": null, "onset_of_direct_absorption_at_1_per_μm_eV": 1.94, "onset_above_band_gap_eV": 0.0, "onset_of_direct_absorption_at_10_per_μm_eV": 1.97, "direct_absorption_at_589_nm_per_μm": 16, "efficiency_of_an_ideal_solar_cell_0.5_μm_thick_by_direct_absorption_percent": 20.6}, "structure": {"cell": {"a": 7.02, "b": 7.93, "c": 10.137, "alpha": 92.49, "beta": 100.06, "gamma": 103.52}, "sites": [["Eu", "2i", 0.214, 0.2104, 0.0804], ["C", "2i", 0.0587, 0.8794, 0.2378], ["C", "2i", 0.093, 0.5507, 0.9741], ["C", "2i", 0.1507, 0.7491, 0.4884], ["C", "2i", 0.166, 0.9999, 0.3534], ["C", "2i", 0.2097, 0.9358, 0.4785], ["C", "2i", 0.3026, 0.0536, 0.5904], ["C", "2i", 0.3075, 0.281, 0.4428], ["C", "2i", 0.3503, 0.2292, 0.5726], ["C", "2i", 0.4957, 0.0424, 0.9326], ["O", "2i", 0.013, 0.9399, 0.123], ["O", "2i", 0.0752, 0.6806, 0.9118], ["O", "2i", 0.1818, 0.6767, 0.5945], ["O", "2i", 0.2478, 0.4945, 0.9989], ["O", "2i", 0.4062, 0.1614, 0.9173], ["O", "2i", 0.4215, 0.0174, 0.1523], ["O", "2i", 0.4663, 0.6008, 0.8001], ["N", "2i", -0.0059, 0.2886, 0.7511], ["N", "2i", 0.0543, 0.6542, 0.3712], ["N", "2i", 0.2179, 0.1706, 0.3352], ["H", "2i", -0.0105, 0.5246, 0.3763], ["H", "2i", 0.3365, 0.0072, 0.6884], ["H", "2i", 0.3465, 0.4177, 0.4245], ["H", "2i", 0.3759, 0.6526, 0.74], ["H", "2i", 0.3904, 0.5523, 0.8685], ["H", "2i", 0.4175, 0.3252, 0.6577]], "relaxed_in": "r²SCAN+rVV10", "starting_structure": "a measured one from the Crystallography Open Database"}, "ground_state": {"method": "r²SCAN+rVV10", "program": "dft", "energy_above_hull_meV_per_atom": 178, "magnetic_order": "ferromagnetic", "kind_of_order_is_decided_in_this_method": false}, "notes_on_the_results": {"notes": ["Every transition is moved up by 1.68 eV, which makes the least direct gap 1.94 eV, as in HSE06. That is also its band gap.", "The transition across r²SCAN+rVV10's least direct gap, at a point near k = (0.22, 0.12, −0.26), is weak: its Kane energy 2|p|²/m is 0.02 eV, as a mean over polarisations. No transition at that point up to 3.0 eV higher has a mean Kane energy of 1 eV. But absorption is strong just above that gap, so the transition across the least direct gap doesn't describe the edge.", "Some polarisation reaches 1 per μm at 1.94 eV, and at 2.06 eV all of them do, a spread of 0.13 eV. The first polarisation lies at 32° from b and the last at 30° from a, 75° apart.", "Up to 9 eV, the mean ε₂, smoothed, has 5 peaks, of which the lowest in energy and the most prominent are 3.0 at 2.1 eV, 1.8 at 4.7 eV, 2.9 at 6.3 eV and 3.4 at 6.8 eV.", "Light of 589 nm lies above the direct gap, so the index there is the real part of a complex one, which we haven't tested and which can change fast with the wavelength. The mean index doesn't rise from 656 nm to 486, where it is 2.29 and 1.67, so it has no Abbe number.", "The mean indices, the absorption, its onsets and the efficiency are from n and k averaged over the three principal polarisations, whose permittivities are the eigenvalues of the complex tensor. The electronic permittivity is the mean of those eigenvalues in the static limit, and so needn't be the mean index squared. At 589 nm the three polarisations have indices of 1.74, 1.84 and 2.80, and coefficients 4πk/λ of 1.5, 1.1 and 46 per μm. The principal polarisations aren't all linear here, so their indices differ from those of linear ones, which give the birefringence. The onsets that are given for single polarisations are for linear ones, which needn't be these. Where the polarisations differ much, a real film or powder can be far from their mean, depending on its grains' size and orientation.", "Sunlight (AM1.5G) offers 16.1 mA/cm² above the band gap of 1.94 eV, of which a film 500 nm thick on a mirror, with no reflection at its front, absorbs 13.7. With only the radiative loss of a perfect absorber with that gap, a film's efficiency would be 20.6%. That is as uncertain as the absorption near the edge.", "At photon energies where a polarisation has a negative ε₁ and an ε₂ under 0.05, it reflects light and hardly absorbs it, so its k counts as zero in the absorption, the onsets and the efficiency.", "The shift exceeds the gap that it corrects, so the strength of the absorption near the edge is uncertain. Where that absorption is strong, the index is uncertain too, even at long wavelengths. In a magnet one shift for all transitions is crude, and those within an ion's own shell, which colour many such crystals, are missing. Local fields would lower the index and the absorption most for light polarised perpendicular to its layers. In our tests on four layered semiconductors, that index less the one within the layers was 0.2 to 0.6 too high, so a large birefringence may be half the real one, and a small one many times too small or of the wrong sign. r²SCAN+rVV10 misplaces the f levels of Eu, so the transitions from or to them are unreliable.", "The remaining notes are on the crystal's structure and ground state.", "Its Eu has a moment of about 6 μB, which marks it as trivalent, or nearly so. The real trivalent ion has no moment in its ground state, since its orbital moment, which is left out here, cancels its spin. r²SCAN+rVV10 also puts its one empty majority-spin 4f level at or just above the Fermi level, which closes any real gap or makes it far too narrow.", "The magnetic order is undecided, since the lowest states are too close to rank with confidence."]}, "run_times": {"this_property": ["HSE06 single point with band energies (52 atoms, 18 k-points, bands at 9 k-points, spin-polarised): 2.4 min on 32 vCPUs (AMD EPYC).", "r²SCAN+rVV10 single point with independent-particle optics, 2 runs (52 atoms, 80 k-points, spin-polarised): 4.1 min (1 k-point for the optics, 82 empty bands) and 60 min (153 empty bands) on 16 vCPUs (AMD EPYC).", "Together these used 18 vCPU-hours."]}}